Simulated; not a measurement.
{"formula": "ScIrGa4", "space_group": "Cmcm", "property": "orbital make-up of the electronic states", "method": {"name": "r²SCAN, with Löwdin's projections of the states", "program": "our DFT code", "known_error": "In our tests on 61 crystals, our DFT code and VASP agreed within 0.05 eV on a centre and 1 point on a share nine times in ten, but another choice of orbitals often changes a share by 10 to 60% of itself, and typically moves a centre by 0.1 eV, or by 0.3 for an early metal's d and 0.7 for a metal's p."}, "notes": ["Our DFT code projects the states on free atoms' orbitals, made orthogonal by Löwdin's method, and our own script averages over energy, so counts and shares are approximate.", "A shell's centre is the mean energy of the middle 80% of its filled states, over all its element's atoms, and its marks are the means around their 10% and 90% points. Its count includes its share of the bonds, so a formally empty shell has one too.", "Energies are from the Fermi level, and states are counted down to −12 eV, or −17 for Sc 3d, Ga 4s and Ga 4p. A shell may have gaps between its marks, so its centre is a mean and needn't be a level. Weight in a distant band can pull a mark far out, and the centre too.", "Densities of states are of both spins, and are converged to about 5%, except beside narrow peaks and in dips. Those at the Fermi level are averaged over about 0.1 eV, so beside a steep edge they take in its tail.", "The rest of the states lies in shells that aren't named, such as most elements' outer s, or in no orbital, as between the atoms. Most metals' empty p shells aren't projected on, so their neighbours' counts and shares take in part of that weight.", "The d shell of Sc is wide enough to take in part of the neighbours' states, so its weight in the filled states and at the Fermi level can be too high.", "These states are calculated without spin–orbit coupling, which would split Ir 5d."], "structure": {"cell": {"a": 4.137, "b": 14.939, "c": 6.599}, "sites": [["Sc", "4c", 0, 0.3682, 0.25], ["Ir", "4c", 0, 0.7201, 0.25], ["Ga", "4a", 0, 0, 0], ["Ga", "4c", 0, 0.5557, 0.25], ["Ga", "8f", 0, 0.177, 0.0457]], "relaxed_in": "r²SCAN", "starting_structure": "a calculated one from the Alexandria database"}, "values": {"filled_shells": {"Sc 3d": {"electrons_per_atom": 1.8, "centre_eV": -2.14, "lower_mark_eV": -6.3, "upper_mark_eV": -0.4}, "Ir 5d": {"electrons_per_atom": 8.1, "centre_eV": -3.17, "lower_mark_eV": -5.4, "upper_mark_eV": -1.4}, "Ga 4s": {"electrons_per_atom": 1.1, "centre_eV": -6.68, "lower_mark_eV": -10.2, "upper_mark_eV": -2.3}, "Ga 4p": {"electrons_per_atom": 2.1, "centre_eV": -3.88, "lower_mark_eV": -8.6, "upper_mark_eV": -0.8}}, "states_at_the_fermi_level_per_eV_per_atom": 0.31, "mean_states_per_eV_per_atom_in_ranges_from_the_fermi_level": {"−1.5 to 0 eV": 0.44, "−0.3 to 0 eV": 0.32, "0 to 0.3 eV": 0.3, "0 to 1.5 eV": 0.4}, "shares_at_the_fermi_level_percent": {"Ga 4p": 42, "Sc 3d": 28, "Ir 5d": 17, "Ga 4s": 8, "the rest": 5}, "states_at_the_fermi_level_per_eV_per_atom_of_its_element": {"Sc 3d": 0.52, "Ir 5d": 0.32, "Ga 4s": 0.037, "Ga 4p": 0.19}}, "ground_state": {"method": "r²SCAN", "program": "our DFT code", "energy_above_hull_meV_per_atom": 71, "magnetic_order": "none"}, "notes_on_the_results": {"notes": ["Within 1.5 eV of the Fermi level the density of states, per eV and atom and averaged over about 0.1 eV, is highest (0.85) at +1.40 eV. Within 1.5 eV of the Fermi level it is lowest (0.24) at +0.75 eV."]}, "run_times": {"this_property": ["Our DFT code, r²SCAN single point with density of states (12 atoms, 486 k-points, 2,890-point k-mesh for the density of states): 55 s on 16 vCPUs (AMD EPYC)."]}}